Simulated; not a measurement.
{"material": "amorphous Pr₀.₆Ga₀.₄O₁.₅ on Si", "family": "amorphous insulators on silicon, germanium and other cubic channels", "design": {"channel": "Si", "host": "Pr", "guest": "Ga", "share": 0.4, "nitrogen": 0}, "what": "one periodic stack of amorphous Pr₀.₆Ga₀.₄O₁.₅ and Si(001), with two interfaces", "formula": "Ga18Pr28O85Si88", "method": "A stack is periodic, with two abrupt interfaces on Si(001), and has no native oxide, interlayer, hydrogen or fixed charge. The insulator has just enough extra anions to take the electrons of the faces' cut bonds. The insulator was melted and quenched between the faces by the learned potential PET-MAD, with every mass set to 25 u, under restraints that keep the channel whole, its back bonds free of anions, the anions apart and the film unpolarised. Then r²SCAN relaxed it for up to about eight steps at one k-point, with the channel's inner planes held, and lined up the two sides by the potentials at their atoms. The insulator's edges are medians over 6 cells of the glass alone, which PET-MAD quenched and r²SCAN relaxed. They are from PBE0 with 1/ε∞ of exact exchange, in one snapshot of PET-MAD's zero-point and 300 K vibrations. The channel's edges are HSE06's at r²SCAN's lattice, with the valence edge raised as spin–orbit coupling raises r²SCAN's. The code is our DFT code, but for the channel's lattice and spin–orbit shift and the glass's ε∞, which are VASP's.", "check_against_measurements": {"summary": "This method failed its check, against internal photoemission from one group on 12 channels and photoemission from seven groups on silicon. Between channels, a change in the insulator's conduction edge over the channel's valence edge was 0.68 eV off (root mean square), where 0.5 was allowed and predicting no change gives 0.70. A change of insulator was 0.69 eV off for electrons, against 0.64, and 0.87 for holes, against 0.92. Without silica, both were about twice as far off as predicting no change. Against internal photoemission, the conduction edges of insulators other than silica lay 0.5 eV too low on silicon, on average, and 0.5 eV too high on germanium. Barriers for holes were 0.7 eV too high on average, and Al₂O₃'s and HfO₂'s on silicon 0.9 to 2.3 eV too high. Nine of the alloy channels weren't compared, SiGe among them. The channel's gap, which the barrier for electrons subtracts, is unchecked, as are the density, the permittivity and the bonds.", "properties": {}}, "known_limit": "Where our DFT code holds a lanthanide's 4f shell in the core, it uses pslibrary's PAW files with an added f projector. That projector was set by agreement with VASP, so a repeat in VASP isn't wholly independent.", "caveats": ["The potential feels no long-range field, and it sets where the ions near the interface end up, and so the interface's dipole. Melting eight pairs again in r²SCAN moved their mean barriers by up to 0.7 eV, and the standard errors leave that out.", "A stack has a gap if r²SCAN gives it over 0.3 eV at its one k-point. The others are averaged in, and the mean is unsound if they are the majority.", "The learned potential treated Pr as La. DFT has Pr with its 4f shell in the core, so the edges leave out any 4f levels.", "By our own rule, a cell is partly crystallised if its cations' strongest Bragg peak is over half a perfect crystal's. Glassy ones have 0.15 to 0.4 of it, and some lie between.", "The hybrid's gaps of these glasses can miss those of real films by about 2 eV either way. Silica's is 9.9 eV against a measured 8.9 (Afanas'ev and Stesmans, 2000)."], "this_stack": {"electron_barrier_ev": 0.739, "hole_barrier_ev": 3.225, "r2scan_gap_at_one_k_point_ev": 1.258}, "mean_of_all_stacks": {"electron_barrier_ev": 1.51, "hole_barrier_ev": 2.455, "percent_with_a_gap": 60.0}, "partly_crystallised": false, "strongest_bragg_peak_of_the_cations": 0.195, "mean_atom_of_the_channel_faces": {"bonds_to_insulator_anions": 2.062, "bonds_to_insulator_cations": 0.0, "bonds_along_the_face": 0.0, "share_with_under_four_bonds": 0.0}, "largest_force_left_ev_angstrom": 0.184, "quench_ps": 14.4, "structure_from_learned_potential": {"lattice_angstrom": [[10.88, 0.0, 0.0], [0.0, 10.88, 0.0], [0.0, 0.0, 32.565]], "sites_fractional": [["Si", 0.023, 0.0222, 0.4189], ["Si", 0.2294, 0.2357, 0.4214], ["Si", 0.0131, 0.5181, 0.4168], ["Si", 0.228, 0.7163, 0.4169], ["Si", 0.5254, 0.0134, 0.416], ["Si", 0.7434, 0.2141, 0.4149], ["Si", 0.5296, 0.5011, 0.42], ["Si", 0.7203, 0.7251, 0.4172], ["Si", 0.124, 0.3732, 0.3772], ["Si", 0.3744, 0.1267, 0.3797], ["Si", 0.1282, 0.8728, 0.3785], ["Si", 0.3762, 0.6082, 0.3784], ["Si", 0.6354, 0.367, 0.3768], ["Si", 0.8809, 0.113, 0.3729], ["Si", 0.6203, 0.867, 0.3742], ["Si", 0.8721, 0.6264, 0.3759], ["Si", 0.9997, 0.2504, 0.3341], ["Si", 0.2524, 0.9994, 0.3359], ["Si", 0.9988, 0.7534, 0.335], ["Si", 0.2489, 0.4946, 0.3344], ["Si", 0.499, 0.2498, 0.3357], ["Si", 0.7483, 0.9928, 0.3331], ["Si", 0.492, 0.7429, 0.3345], ["Si", 0.7519, 0.498, 0.3341], ["Si", 0.125, 0.125, 0.2923], ["Si", 0.375, 0.375, 0.2923], ["Si", 0.125, 0.625, 0.2923], ["Si", 0.375, 0.875, 0.2923], ["Si", 0.625, 0.125, 0.2923], ["Si", 0.875, 0.375, 0.2923], ["Si", 0.625, 0.625, 0.2923], ["Si", 0.875, 0.875, 0.2923], ["Si", 0.0, 0.0, 0.2506], ["Si", 0.25, 0.25, 0.2506], ["Si", 0.0, 0.5, 0.2506], ["Si", 0.25, 0.75, 0.2506], ["Si", 0.5, 0.0, 0.2506], ["Si", 0.75, 0.25, 0.2506], ["Si", 0.5, 0.5, 0.2506], ["Si", 0.75, 0.75, 0.2506], ["Si", 0.125, 0.375, 0.2088], ["Si", 0.375, 0.125, 0.2088], ["Si", 0.125, 0.875, 0.2088], ["Si", 0.375, 0.625, 0.2088], ["Si", 0.625, 0.375, 0.2088], ["Si", 0.875, 0.125, 0.2088], ["Si", 0.625, 0.875, 0.2088], ["Si", 0.875, 0.625, 0.2088], ["Si", 0.0, 0.25, 0.167], ["Si", 0.25, 0.0, 0.167], ["Si", 0.0, 0.75, 0.167], ["Si", 0.25, 0.5, 0.167], ["Si", 0.5, 0.25, 0.167], ["Si", 0.75, 0.0, 0.167], ["Si", 0.5, 0.75, 0.167], ["Si", 0.75, 0.5, 0.167], ["Si", 0.125, 0.125, 0.1253], ["Si", 0.375, 0.375, 0.1253], ["Si", 0.125, 0.625, 0.1253], ["Si", 0.375, 0.875, 0.1253], ["Si", 0.625, 0.125, 0.1253], ["Si", 0.875, 0.375, 0.1253], ["Si", 0.625, 0.625, 0.1253], ["Si", 0.875, 0.875, 0.1253], ["Si", 0.9982, 0.0006, 0.0831], ["Si", 0.2499, 0.2517, 0.0828], ["Si", 0.9971, 0.5051, 0.0832], ["Si", 0.2548, 0.7462, 0.0837], ["Si", 0.5029, 0.9949, 0.0829], ["Si", 0.7526, 0.2475, 0.0837], ["Si", 0.4988, 0.4974, 0.0816], ["Si", 0.7515, 0.7522, 0.0817], ["Si", 0.1251, 0.3836, 0.0417], ["Si", 0.3772, 0.1223, 0.0428], ["Si", 0.1282, 0.8735, 0.0449], ["Si", 0.3757, 0.6256, 0.038], ["Si", 0.6368, 0.3769, 0.0417], ["Si", 0.8701, 0.1195, 0.0395], ["Si", 0.6233, 0.8706, 0.0377], ["Si", 0.8774, 0.6296, 0.0388], ["Si", 0.9713, 0.2776, 0.0039], ["Si", 0.2642, 0.9759, 0.0023], ["Si", 0.0236, 0.7425, 0.9999], ["Si", 0.224, 0.5342, 0.9952], ["Si", 0.5302, 0.2302, 0.0045], ["Si", 0.7227, 0.0162, 0.995], ["Si", 0.5306, 0.7148, 0.996], ["Si", 0.7521, 0.5062, 0.9962], ["O", 0.0414, 0.1804, 0.6835], ["Ga", 0.3914, 0.3523, 0.5], ["Pr", 0.5696, 0.5862, 0.523], ["O", 0.1204, 0.9412, 0.885], ["O", 0.5149, 0.7273, 0.9461], ["O", 0.2005, 0.3088, 0.8177], ["O", 0.7819, 0.5101, 0.5242], ["Pr", 0.9075, 0.9251, 0.7936], ["O", 0.1168, 0.6226, 0.4334], ["O", 0.239, 0.6813, 0.8844], ["O", 0.6285, 0.4593, 0.5859], ["O", 0.5328, 0.8548, 0.7351], ["O", 0.0181, 0.9444, 0.6496], ["O", 0.6387, 0.6106, 0.8048], ["O", 0.1413, 0.6295, 0.7461], ["O", 0.0562, 0.4935, 0.5326], ["Pr", 0.901, 0.381, 0.9149], ["Pr", 0.2407, 0.0956, 0.8554], ["O", 0.963, 0.315, 0.7523], ["Ga", 0.0703, 0.4493, 0.5873], ["O", 0.9431, 0.4731, 0.4571], ["Ga", 0.0755, 0.2017, 0.7407], ["Pr", 0.867, 0.3875, 0.6909], ["O", 0.8926, 0.807, 0.7311], ["O", 0.5804, 0.7288, 0.5894], ["O", 0.8803, 0.5479, 0.7459], ["O", 0.9696, 0.977, 0.4635], ["Ga", 0.1839, 0.7031, 0.797], ["O", 0.1175, 0.634, 0.9817], ["Ga", 0.6042, 0.2472, 0.6844], ["O", 0.5029, 0.3453, 0.6538], ["O", 0.7972, 0.7539, 0.8827], ["O", 0.3696, 0.9413, 0.6033], ["O", 0.7704, 0.8433, 0.6415], ["Pr", 0.6133, 0.2299, 0.5862], ["Ga", 0.2415, 0.9834, 0.7618], ["O", 0.619, 0.1226, 0.9843], ["O", 0.5519, 0.0868, 0.6933], ["Pr", 0.5341, 0.5524, 0.6472], ["O", 0.0798, 0.804, 0.5206], ["O", 0.5279, 0.5705, 0.7209], ["O", 0.7591, 0.513, 0.944], ["Pr", 0.6312, 0.401, 0.7934], ["O", 0.8096, 0.0479, 0.7457], ["O", 0.1564, 0.3101, 0.6002], ["O", 0.2935, 0.2579, 0.8978], ["Ga", 0.177, 0.2822, 0.6572], ["O", 0.6344, 0.6079, 0.9993], ["O", 0.1921, 0.0436, 0.9638], ["Pr", 0.254, 0.2562, 0.9663], ["O", 0.6194, 0.6187, 0.4346], ["O", 0.8419, 0.3569, 0.8368], ["O", 0.2563, 0.9945, 0.5062], ["O", 0.0568, 0.116, 0.535], ["Pr", 0.6832, 0.9241, 0.8794], ["O", 0.7729, 0.973, 0.9504], ["Ga", 0.1415, 0.0306, 0.6685], ["O", 0.4996, 0.9558, 0.4618], ["O", 0.9129, 0.4196, 0.6082], ["Pr", 0.908, 0.6831, 0.5045], ["O", 0.4426, 0.3516, 0.771], ["Pr", 0.6321, 0.6101, 0.893], ["Pr", 0.6062, 0.0557, 0.7658], ["Ga", 0.7922, 0.5054, 0.5814], ["O", 0.4279, 0.0337, 0.8829], ["O", 0.689, 0.3179, 0.7275], ["O", 0.6201, 0.9733, 0.5698], ["Pr", 0.2848, 0.4736, 0.8716], ["O", 0.2663, 0.8519, 0.7955], ["O", 0.3777, 0.5015, 0.5282], ["Pr", 0.0013, 0.4554, 0.8033], ["O", 0.5118, 0.4323, 0.869], ["O", 0.4294, 0.2392, 0.5397], ["O", 0.1225, 0.1316, 0.4308], ["O", 0.52, 0.7801, 0.8676], ["Ga", 0.366, 0.8867, 0.4863], ["O", 0.6875, 0.8996, 0.8069], ["Ga", 0.862, 0.6955, 0.6452], ["Pr", 0.8439, 0.0234, 0.6763], ["Pr", 0.2523, 0.1297, 0.5678], ["O", 0.4284, 0.7823, 0.5268], ["O", 0.2737, 0.2974, 0.4642], ["O", 0.8751, 0.3846, 0.9901], ["Pr", 0.699, 0.6879, 0.7373], ["O", 0.3588, 0.8784, 0.9834], ["O", 0.8142, 0.2313, 0.4577], ["Ga", 0.3124, 0.2535, 0.7789], ["O", 0.771, 0.7864, 0.4587], ["Ga", 0.4852, 0.8673, 0.5726], ["O", 0.3143, 0.593, 0.8029], ["O", 0.3288, 0.6429, 0.6697], ["Ga", 0.9893, 0.6703, 0.7273], ["O", 0.0226, 0.2349, 0.957], ["O", 0.6378, 0.1095, 0.4288], ["O", 0.2311, 0.2637, 0.7293], ["Ga", 0.7912, 0.1978, 0.8503], ["O", 0.4676, 0.2896, 0.9635], ["O", 0.7521, 0.2302, 0.905], ["Pr", 0.4775, 0.7538, 0.801], ["O", 0.0264, 0.7161, 0.8164], ["O", 0.3555, 0.0888, 0.7869], ["Ga", 0.7293, 0.8259, 0.5857], ["Ga", 0.0838, 0.9703, 0.5081], ["O", 0.1604, 0.5911, 0.5994], ["O", 0.0117, 0.6548, 0.6699], ["Pr", 0.3269, 0.5, 0.7309], ["Pr", 0.433, 0.9235, 0.6741], ["O", 0.9896, 0.8153, 0.9578], ["Pr", 0.9842, 0.0175, 0.9332], ["O", 0.1573, 0.4396, 0.6767], ["O", 0.0476, 0.4946, 0.8751], ["O", 0.7422, 0.2153, 0.6496], ["Pr", 0.5309, 0.233, 0.8967], ["O", 0.8427, 0.6677, 0.5894], ["O", 0.0909, 0.0589, 0.7719], ["O", 0.2919, 0.7573, 0.4599], ["O", 0.8742, 0.0515, 0.8558], ["O", 0.2618, 0.4695, 0.9521], ["Pr", 0.3513, 0.8401, 0.9134], ["Pr", 0.7401, 0.0172, 0.5008], ["Pr", 0.9243, 0.3173, 0.5093], ["O", 0.6367, 0.188, 0.8264], ["O", 0.7564, 0.1952, 0.5394], ["O", 0.5059, 0.4348, 0.4647], ["O", 0.2569, 0.1329, 0.6447], ["O", 0.7509, 0.5857, 0.6699], ["Pr", 0.0286, 0.7115, 0.8899], ["Ga", 0.1729, 0.6001, 0.6547], ["O", 0.8085, 0.8516, 0.5369], ["Pr", 0.221, 0.6471, 0.5322], ["O", 0.246, 0.954, 0.7069]]}, "structure_after_r2scan": {"lattice_angstrom": [[10.88, 0.0, 0.0], [0.0, 10.88, 0.0], [0.0, 0.0, 32.565]], "sites_fractional": [["Si", 0.0224, 0.0258, 0.4198], ["Si", 0.2283, 0.2394, 0.4214], ["Si", 0.0122, 0.5233, 0.4174], ["Si", 0.2282, 0.7201, 0.4169], ["Si", 0.5244, 0.0176, 0.4172], ["Si", 0.7445, 0.2161, 0.4151], ["Si", 0.5282, 0.5034, 0.4198], ["Si", 0.7176, 0.7285, 0.4191], ["Si", 0.1216, 0.3763, 0.3777], ["Si", 0.3743, 0.1296, 0.3802], ["Si", 0.1272, 0.8757, 0.3789], ["Si", 0.375, 0.6103, 0.3786], ["Si", 0.636, 0.3695, 0.3773], ["Si", 0.8806, 0.1147, 0.3731], ["Si", 0.6188, 0.8698, 0.3754], ["Si", 0.8708, 0.631, 0.3769], ["Si", 0.0003, 0.251, 0.334], ["Si", 0.2529, 0.0009, 0.336], ["Si", 0.9988, 0.7546, 0.3351], ["Si", 0.2486, 0.495, 0.3344], ["Si", 0.5001, 0.2511, 0.3357], ["Si", 0.7482, 0.9932, 0.3334], ["Si", 0.4931, 0.7438, 0.3348], ["Si", 0.7529, 0.5002, 0.3344], ["Si", 0.125, 0.125, 0.2923], ["Si", 0.375, 0.375, 0.2923], ["Si", 0.125, 0.625, 0.2923], ["Si", 0.375, 0.875, 0.2923], ["Si", 0.625, 0.125, 0.2923], ["Si", 0.875, 0.375, 0.2923], ["Si", 0.625, 0.625, 0.2923], ["Si", 0.875, 0.875, 0.2923], ["Si", 0.0, 0.0, 0.2506], ["Si", 0.25, 0.25, 0.2506], ["Si", 0.0, 0.5, 0.2506], ["Si", 0.25, 0.75, 0.2506], ["Si", 0.5, 0.0, 0.2506], ["Si", 0.75, 0.25, 0.2506], ["Si", 0.5, 0.5, 0.2506], ["Si", 0.75, 0.75, 0.2506], ["Si", 0.125, 0.375, 0.2088], ["Si", 0.375, 0.125, 0.2088], ["Si", 0.125, 0.875, 0.2088], ["Si", 0.375, 0.625, 0.2088], ["Si", 0.625, 0.375, 0.2088], ["Si", 0.875, 0.125, 0.2088], ["Si", 0.625, 0.875, 0.2088], ["Si", 0.875, 0.625, 0.2088], ["Si", 0.0, 0.25, 0.167], ["Si", 0.25, 0.0, 0.167], ["Si", 0.0, 0.75, 0.167], ["Si", 0.25, 0.5, 0.167], ["Si", 0.5, 0.25, 0.167], ["Si", 0.75, 0.0, 0.167], ["Si", 0.5, 0.75, 0.167], ["Si", 0.75, 0.5, 0.167], ["Si", 0.125, 0.125, 0.1253], ["Si", 0.375, 0.375, 0.1253], ["Si", 0.125, 0.625, 0.1253], ["Si", 0.375, 0.875, 0.1253], ["Si", 0.625, 0.125, 0.1253], ["Si", 0.875, 0.375, 0.1253], ["Si", 0.625, 0.625, 0.1253], ["Si", 0.875, 0.875, 0.1253], ["Si", 0.996, 0.0033, 0.0836], ["Si", 0.2475, 0.2544, 0.083], ["Si", 0.9955, 0.5065, 0.0825], ["Si", 0.2533, 0.7475, 0.0844], ["Si", 0.5014, 0.9971, 0.0828], ["Si", 0.7497, 0.2508, 0.0828], ["Si", 0.4981, 0.4986, 0.0816], ["Si", 0.7494, 0.7533, 0.082], ["Si", 0.1235, 0.3841, 0.0402], ["Si", 0.376, 0.1283, 0.0435], ["Si", 0.1254, 0.8754, 0.0468], ["Si", 0.3731, 0.6274, 0.0389], ["Si", 0.6334, 0.3809, 0.04], ["Si", 0.8716, 0.1239, 0.0391], ["Si", 0.6227, 0.873, 0.038], ["Si", 0.8743, 0.6331, 0.0387], ["Si", 0.967, 0.2836, 0.0013], ["Si", 0.2555, 0.9875, 0.0056], ["Si", 0.0223, 0.7472, 0.001], ["Si", 0.2237, 0.5373, 0.9955], ["Si", 0.5257, 0.2323, 0.0031], ["Si", 0.7236, 0.0195, 0.9962], ["Si", 0.5245, 0.7198, 0.9974], ["Si", 0.7518, 0.5116, 0.995], ["O", 0.0179, 0.1802, 0.6826], ["Ga", 0.3879, 0.3604, 0.5], ["Pr", 0.5692, 0.599, 0.5204], ["O", 0.1253, 0.965, 0.888], ["O", 0.4969, 0.7414, 0.9486], ["O", 0.1835, 0.3459, 0.8103], ["O", 0.7845, 0.5226, 0.5244], ["Pr", 0.8904, 0.9411, 0.7919], ["O", 0.119, 0.625, 0.4341], ["O", 0.2263, 0.6998, 0.8846], ["O", 0.6275, 0.4724, 0.5836], ["O", 0.5216, 0.8726, 0.7351], ["O", 0.003, 0.9477, 0.6462], ["O", 0.62, 0.6359, 0.7945], ["O", 0.1227, 0.6459, 0.7511], ["O", 0.0605, 0.4922, 0.534], ["Pr", 0.8885, 0.3856, 0.9116], ["Pr", 0.2301, 0.1111, 0.8509], ["O", 0.9506, 0.3318, 0.7485], ["Ga", 0.0721, 0.4554, 0.5894], ["O", 0.9418, 0.4823, 0.4581], ["Ga", 0.0497, 0.2062, 0.7388], ["Pr", 0.8496, 0.4042, 0.6881], ["O", 0.8807, 0.8204, 0.7302], ["O", 0.582, 0.7396, 0.5863], ["O", 0.8634, 0.5632, 0.7446], ["O", 0.9676, 0.9825, 0.4647], ["Ga", 0.174, 0.7329, 0.7994], ["O", 0.116, 0.6375, 0.9846], ["Ga", 0.5872, 0.2641, 0.6815], ["O", 0.4907, 0.3576, 0.6481], ["O", 0.7858, 0.7644, 0.8848], ["O", 0.3747, 0.9588, 0.603], ["O", 0.761, 0.8562, 0.6404], ["Pr", 0.6042, 0.251, 0.5842], ["Ga", 0.226, 0.0047, 0.7613], ["O", 0.6176, 0.1232, 0.987], ["O", 0.5312, 0.1072, 0.6926], ["Pr", 0.5222, 0.5674, 0.6423], ["O", 0.083, 0.8118, 0.5212], ["O", 0.5228, 0.5802, 0.7128], ["O", 0.7672, 0.5268, 0.9427], ["Pr", 0.6199, 0.4257, 0.7877], ["O", 0.7972, 0.0641, 0.7417], ["O", 0.1588, 0.3198, 0.6059], ["O", 0.2779, 0.2781, 0.8922], ["Ga", 0.1896, 0.2947, 0.663], ["O", 0.6262, 0.6091, 0.9934], ["O", 0.1692, 0.0633, 0.9725], ["Pr", 0.2487, 0.2653, 0.9613], ["O", 0.6153, 0.6219, 0.4356], ["O", 0.8289, 0.372, 0.834], ["O", 0.2542, 0.0031, 0.5089], ["O", 0.0554, 0.1281, 0.5361], ["Pr", 0.6802, 0.9405, 0.8807], ["O", 0.7722, 0.9812, 0.9507], ["Ga", 0.1197, 0.0395, 0.667], ["O", 0.4951, 0.9636, 0.4633], ["O", 0.9114, 0.4355, 0.6102], ["Pr", 0.9052, 0.7003, 0.5076], ["O", 0.4237, 0.3804, 0.7671], ["Pr", 0.616, 0.6295, 0.9014], ["Pr", 0.597, 0.0767, 0.7624], ["Ga", 0.7918, 0.5198, 0.5816], ["O", 0.4135, 0.0531, 0.8804], ["O", 0.6722, 0.3343, 0.7249], ["O", 0.6168, 0.9843, 0.5654], ["Pr", 0.2721, 0.4957, 0.8687], ["O", 0.26, 0.8805, 0.7972], ["O", 0.381, 0.5092, 0.5287], ["Pr", 0.991, 0.4693, 0.7997], ["O", 0.4964, 0.4635, 0.8704], ["O", 0.4206, 0.2486, 0.541], ["O", 0.1225, 0.1347, 0.4319], ["O", 0.5152, 0.8018, 0.8714], ["Ga", 0.3596, 0.8937, 0.4871], ["O", 0.6715, 0.9243, 0.8077], ["Ga", 0.8609, 0.7134, 0.6431], ["Pr", 0.8294, 0.0416, 0.672], ["Pr", 0.2488, 0.1406, 0.57], ["O", 0.4197, 0.7869, 0.5276], ["O", 0.2713, 0.3037, 0.4641], ["O", 0.8675, 0.389, 0.9886], ["Pr", 0.6833, 0.7095, 0.7301], ["O", 0.345, 0.8958, 0.9818], ["O", 0.8164, 0.2323, 0.4579], ["Ga", 0.2942, 0.2798, 0.7727], ["O", 0.7612, 0.7865, 0.4624], ["Ga", 0.4828, 0.8781, 0.5711], ["O", 0.3089, 0.6264, 0.8031], ["O", 0.3228, 0.677, 0.6688], ["Ga", 0.9762, 0.6839, 0.7268], ["O", 0.0127, 0.2459, 0.9531], ["O", 0.6387, 0.1119, 0.4303], ["O", 0.2104, 0.2581, 0.7236], ["Ga", 0.7721, 0.2146, 0.8463], ["O", 0.4639, 0.2826, 0.9605], ["O", 0.7276, 0.2444, 0.9009], ["Pr", 0.475, 0.7867, 0.8036], ["O", 0.0171, 0.7578, 0.8185], ["O", 0.3399, 0.1166, 0.7837], ["Ga", 0.7279, 0.843, 0.5837], ["Ga", 0.0812, 0.9797, 0.51], ["O", 0.1604, 0.6012, 0.5988], ["O", 0.0055, 0.6629, 0.6699], ["Pr", 0.3221, 0.5432, 0.7316], ["Pr", 0.4052, 0.9463, 0.6743], ["O", 0.9902, 0.8192, 0.9583], ["Pr", 0.9847, 0.0254, 0.936], ["O", 0.1772, 0.4612, 0.679], ["O", 0.0313, 0.5098, 0.8737], ["O", 0.7286, 0.2302, 0.6482], ["Pr", 0.5116, 0.2556, 0.8901], ["O", 0.8445, 0.6829, 0.5873], ["O", 0.0744, 0.0759, 0.775], ["O", 0.2899, 0.7624, 0.4603], ["O", 0.8588, 0.0702, 0.8534], ["O", 0.2621, 0.4799, 0.9513], ["Pr", 0.3401, 0.8597, 0.9123], ["Pr", 0.7399, 0.036, 0.501], ["Pr", 0.9205, 0.3302, 0.5098], ["O", 0.6181, 0.2151, 0.8211], ["O", 0.7556, 0.2139, 0.5398], ["O", 0.505, 0.4385, 0.4649], ["O", 0.2485, 0.1334, 0.6468], ["O", 0.7444, 0.6004, 0.6651], ["Pr", 0.0121, 0.7205, 0.8897], ["Ga", 0.1711, 0.6189, 0.6537], ["O", 0.82, 0.876, 0.5383], ["Pr", 0.2177, 0.6477, 0.5301], ["O", 0.2183, 0.9616, 0.7078]]}, "definitions": "The barrier for holes is the channel's valence edge less the insulator's, and that for electrons is the insulator's conduction edge less the channel's. By our own rule, the glass's valence edge passes over one filled level for every 20 anions, which in oxides usually puts it 0.2 to 0.7 eV under the highest, and with nitrogen can put it further. Its conduction edge passes over up to as many empty levels that are spread over fewer than ten atoms.", "run_times": ["r²SCAN and HSE06 on the channel's crystal in our DFT code (8 atoms): 26 s on 16 vCPUs (Intel Xeon).", "melt, quench and vibrations of the glass with PET-MAD, 6 runs (100 atoms): 980 to 1,874 s each on 4 vCPUs (AMD EPYC, Intel Xeon).", "r²SCAN relaxation of the glass in our DFT code, 6 runs (100 atoms): 246 to 1,194 s each on 16 vCPUs (Intel Xeon).", "levels of the glass in our DFT code, once with HSE06 and twice with dielectric-dependent PBE0, 6 runs (100 atoms): 304 to 681 s each on 16 vCPUs (AMD EPYC, Intel Xeon).", "melt and quench of the insulator on the channel with PET-MAD, 10 runs (219 atoms): 520 to 1,505 s each on 16 vCPUs (AMD EPYC, Intel Xeon).", "r²SCAN relaxation of the stack in our DFT code, 10 runs (219 atoms): 236 to 519 s each on 16 vCPUs (Intel Xeon)."]}